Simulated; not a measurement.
{"formula": "YAuAl4Ge2", "space_group": "R-3m", "property": "electric field gradients and quadrupole couplings", "method": {"name": "r²SCAN", "program": "dft", "known_error": "These runs use's own PAW data, which differ from the ground state's."}, "notes": ["The gradients are for atoms at rest. Vzz is the tensor's principal value of largest size. A coupling is the size of eQVzz/h, for the isotope's tabulated quadrupole moment Q (Stone, IAEA, INDC(NDS)-0833, 2021). A site's number counts its element's sites in the structure's order.", "Spin–orbit coupling is left out, which can move the gradients at and beside Au. In our tests it moved some heavy elements' by next to nothing, and Bi's in Bi₂Se₃ by over half."], "caution": "Some of these results are doubtful; see the notes after them.", "structure": {"cell": {"a": 4.206, "c": 30.967}, "sites": [["Y", "3a", 0, 0, 0], ["Au", "3b", 0, 0, 0.5], ["Al", "6c", 0, 0, 0.1925], ["Al", "6c", 0, 0, 0.4169], ["Ge", "6c", 0, 0, 0.2775]], "relaxed_in": "r²SCAN", "starting_structure": "a guess, made by putting other elements into another crystal's structure, and relaxing or resizing it with learned potentials"}, "values": {"sites": {"Y": {"Vzz_1e21_V_per_m2": 0.53, "asymmetry": 0.0}, "Au": {"Vzz_1e21_V_per_m2": 7.72, "asymmetry": 0.0, "Vzz_axis": "along c (towards a neighbouring Al)", "isotope": "197Au", "quadrupole_coupling_size_MHz": 102, "highest_NQR_line_MHz": 51.1}, "Al1": {"Vzz_1e21_V_per_m2": 1.8, "asymmetry": 0.0, "isotope": "27Al", "quadrupole_coupling_size_MHz": 6.39, "highest_NQR_line_MHz": 1.92}, "Al2": {"Vzz_1e21_V_per_m2": -1.6, "asymmetry": 0.0, "isotope": "27Al", "quadrupole_coupling_size_MHz": 5.65, "highest_NQR_line_MHz": 1.7}, "Ge": {"Vzz_1e21_V_per_m2": -3.06, "asymmetry": 0.0, "isotope": "73Ge", "quadrupole_coupling_size_MHz": 14.5, "highest_NQR_line_MHz": 2.41}}}, "ground_state": {"method": "r²SCAN", "program": "dft", "energy_above_hull_meV_per_atom": 0, "magnetic_order": "none"}, "notes_on_the_results": {"notes": ["By Löwdin's projections in the DFT code, Au's d orbitals hold 9.46 electrons, and dxy + dx²−y² − (dxz + dyz)/2 − dz² is +0.02, with z along the axis of Vzz. These counts move charge from anions to cations, so they compare only between sites with like neighbours, and to about 0.03 electron. A positive imbalance makes Vzz more positive, but uneven p orbitals, which aren't counted, often outweigh it.", "The gradient at Au is less sure than the known error says. Those of linear gold(I) were 11 to 38% too small, and those of square-planar gold(III) up to 1.9 mm/s off, most of all where the measured one is near zero.", "At Y, Al1, Al2 and Ge, a coarser mesh of k-points may change the gradient by up to a quarter, or by 0.04 × 10²¹ V/m² where it is small."]}, "run_times": {"this_property": ["r²SCAN single point with electric field gradients (8 atoms, 2,646 k-points): 46 s on 4 vCPUs (Intel Xeon).", "r²SCAN single point with electric field gradients on a coarser k-mesh as a check (8 atoms, 1,350 k-points): 60 s on 4 vCPUs (Intel Xeon).", "r²SCAN single point (8 atoms, 722 k-points): 18 s on 4 vCPUs (AMD EPYC).", "Together these used 8.3 vCPU-minutes."]}}